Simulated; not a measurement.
{"formula": "BiGaHfO5", "space_group": "C2/c", "property": "relaxed structure and formation energy", "method": {"name": "r²SCAN", "program": "dft", "known_error": "On oxides and halides in our tests, it missed measured formation enthalpies by 0.07 eV per atom and volumes by 1% on average. Its competing phases and elements may have used any of our builds. Put on one zero, their energies agreed within 0.13 meV per atom in nine of ten, but about one magnetic run in fifty ended in another state."}, "notes": ["A learned potential took the relaxation's first steps, and DFT finished it. No distortion of lower symmetry was looked for, except any that an order of spins or orbitals brings, so the crystal may be unstable against one.", "The values with spin–orbit coupling rest on a further run, with no atom moved. All the others leave it out. In our tests on four compounds of Pb, formation energies lay 0.12 eV per atom below measured enthalpies on average without the coupling, and 0.03 below with it.", "The hull is built from a list of measured and predicted phases of these elements, in the same method. Most of those were relaxed by a learned potential and then loosely by DFT, which in a few left the potential's cell as it was.", "In our tests the cohesive energies of 22 transition metals missed by 0.4 eV per atom on average, and a compound carries its elements' errors in proportion.", "Without spin–orbit coupling, which lowers free atoms of Tl, Pb, Bi and Po, the cohesive energy is too high.", "A label such as O1 counts that element's sites, in the structure's order.", "Our list of phases has no other structure of this formula, so none was compared.", "With spin–orbit coupling a gap in r²SCAN is usually too narrow, so it needn't be nearer the real one than the gap without."], "structure": {"cell": {"a": 6.813, "b": 9.294, "c": 7.462, "beta": 113.07}, "sites": [["Bi", "4e", 0, 0.3276, 0.25], ["Ga", "4e", 0, 0.678, 0.25], ["Hf", "4a", 0, 0, 0], ["O", "4e", 0, 0.0882, 0.25], ["O", "8f", 0.1156, 0.2067, 0.6142], ["O", "8f", 0.1847, 0.4446, 0.9284]], "relaxed_in": "r²SCAN", "before_relaxation": {"source": "a calculated one from the Alexandria database", "space_group": "C2/c", "cell": {"a": 6.915, "b": 9.34, "c": 7.554, "beta": 113.68}, "sites": [["Bi", "4e", 0, 0.3272, 0.25], ["Ga", "4e", 0, 0.6769, 0.25], ["Hf", "4a", 0, 0, 0], ["O", "4e", 0, 0.0843, 0.25], ["O", "8f", 0.1117, 0.2081, 0.6112], ["O", "8f", 0.1852, 0.4493, 0.9242]]}}, "values": {"formation_energy_eV_per_atom": -2.409, "energy_above_hull_meV_per_atom": 80, "cohesive_energy_eV_per_atom": 5.62, "band_gap_eV": 2.39, "gap_is_direct": false, "least_direct_gap_eV": 2.45, "density_g_per_cm3": 8.21, "volume_Å3_per_atom": 13.58, "magnetic_order": "none", "formation_energy_with_spin_orbit_eV_per_atom": -2.343, "band_gap_with_spin_orbit_eV": 2.03, "least_direct_gap_with_spin_orbit_eV": 2.08, "dimensions_of_bonding": 3, "is_polar": false, "nearest_neighbours_Å": {"Ga–O": 1.83, "Hf–O": 2.04, "Bi–O": 2.23}, "neighbours": {"Bi": "7 O at 2.23 to 2.76 Å [2 more O at 3.30 Å]", "Ga": "4 O (2 at 1.83 and 2 at 1.85 Å) [GaO₄ tetrahedron, angles 103 to 116°]", "Hf": "6 O (2 at 2.04, 2 at 2.07 and 2 at 2.12 Å) [HfO₆ octahedron, angles 83 to 97°]", "O1": "2 Hf at 2.04 Å and 1 Bi at 2.23 Å", "O2": "1 Ga at 1.85 Å, 1 Hf at 2.12 Å (Ga–O–Hf 125°) and 2 Bi at 2.43 and 2.76 Å", "O3": "1 Ga at 1.83 Å, 1 Hf at 2.07 Å (Ga–O–Hf 134°) and 1 Bi at 2.55 Å"}, "shortest_distances_of_other_pairs_Å": {"Bi–Ga": 3.26, "Ga–Hf": 3.53, "Bi–Hf": 3.56, "Hf–Hf": 3.73}, "lowest_mixture_of_other_formulas": [{"formula": "Bi2Ga4O9", "space_group": "Pbam", "share_of_atoms": 0.469, "formation_energy_eV_per_atom": -1.841, "structure_is_from": "the Materials Project"}, {"formula": "HfO2", "space_group": "P2_1/c", "share_of_atoms": 0.375, "formation_energy_eV_per_atom": -3.802, "structure_is_from": "the Materials Project"}, {"formula": "Bi2O3", "space_group": "P2_1/c", "share_of_atoms": 0.156, "formation_energy_eV_per_atom": -1.284, "structure_is_from": "the Materials Project"}], "energy_above_that_mixture_meV_per_atom": 80}, "notes_on_the_results": {"notes": ["Through its 7 O, Bi shares edges with 2 Bi, 1 Ga and 4 Hf, and corners with 4 Ga. Through its 4 O, Ga shares an edge with 1 Bi, and corners with 4 Bi and 4 Hf. Through its 6 O, Hf shares edges with 4 Bi, and corners with 4 Ga and 2 Hf (Hf–O–Hf 133°).", "The formation energy is relative to rhombohedral Bi, α-Ga, hcp Hf and O₂ molecules.", "No moments survive from a start with parallel spins.", "The band gap is indirect, from Γ to a point near k = (0.23, 0, −0.27). At their nearest, the two edges' k-points lie 0.26 Å⁻¹ apart. The least direct gap lies at a point near k = (0.13, 0, −0.18). Here k is in the reciprocal axes of the conventional cell.", "Without spin–orbit coupling, a wide gap in r²SCAN of an oxide of Bi is typically within about 10% of the measured edge of absorption."]}, "run_times": {"relaxation_and_ground_state": ["The learned potential PET-MAD, first guess at the structure, which DFT may not use (16 atoms): 22 s on 4 vCPUs (AMD EPYC).", "r²SCAN single point, 2 runs (16 atoms): 10 s (30 k-points) and 27 s (45 k-points, spin-polarised) on 4 vCPUs (AMD EPYC).", "r²SCAN single point (16 atoms, 175 k-points): 12 s on 16 vCPUs (AMD EPYC).", "r²SCAN relaxation (16 atoms, 45 k-points, 6 steps): 11 s on 16 vCPUs (AMD EPYC).", "r²SCAN single point with band energies (16 atoms, 45 k-points, bands at 119 k-points): 11 s on 16 vCPUs (AMD EPYC).", "r²SCAN single point with band energies, 3 runs (16 atoms, 45 k-points): from 14 s (bands at 10 k-points) to 18 s (bands at 16 k-points) on 4 vCPUs (AMD EPYC), summing to 49 s.", "r²SCAN+SOC single point with band energies, 2 runs (16 atoms, 30 k-points): 14 s (bands at 13 k-points) and 36 s (with a search for the band edges over many further k-points) on 16 vCPUs.", "Together these used 30 vCPU-minutes."]}}